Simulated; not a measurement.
{"material": "amorphous SiO₂/largely crystalline HfO₂ with an oxide layer of 50% Tl and 50% Y", "family": "dipole layers between amorphous silica and largely crystalline hafnia", "design": {"dopant": "Y", "codopant": "Tl", "share": 50}, "added_cations_1e14_per_cm2": {"Tl": 3.63, "Y": 3.63}, "method": "Learned potentials made this structure. NEP89 quenched the two films, and PET-MAD relaxed them, and then, with every mass set to 25 u, melted the middle of the stack at 5000 K, held it at 3200 K for 4.5 ps, cooled it to 1400 K in 9 ps and then to 100 K, and relaxed it. r²SCAN at 500 eV (PAW, Γ point, dipole correction) then relaxed it for up to 12 steps, towards 0.12 eV/Å. Atoms tagged 0 stayed where the potentials put them, and those tagged 2 moved as one body. The undoped stacks' and crystalline oxides' values were calculated beforehand in the DFT code, with the same PAW files. A threshold shift is the vacuum step of a blank, which is the same stack with a layer of HfO₂, less this stack's.", "check_against_measurements": "This method missed its check: for six elements, differences between mean shifts were 0.32 V off, where 0.25 was allowed and predicting no change gives 0.44. That supports a large change's direction, and not its size. The other quantities are unchecked. No measured shift was compared for Tl. Measured with Y alone, in other stacks: −0.14 V for 0.1 nm of its oxide, and −0.22 V for 0.7 nm (Zheng et al., IEEE Transactions on Electron Devices, 2022).", "limits": "There is no silicon channel, gate metal or fixed charge, and the layer was put at the interface by hand. The potentials have no explicit long-range electrostatics. PET-MAD's energies favour large dipoles more than r²SCAN's do, so it probably exaggerates differences between layers. The slab's free faces can set its gap. The melt's height is fixed by an assumed volume for each oxide, which the added thickness mostly repeats.", "note": "This is one small glass. Its step scatters from glass to glass by 0.6 to 1.2 V, depending on the layer, so only the mean of many is a prediction. A state's shares are as the DFT code divides it among the atoms, and another division would give other shares.", "zero_of_the_shifts": "The blank only adds HfO₂ to HfO₂, which should shift nothing, yet its vacuum step lies 0.26 ± 0.05 V from that of the stack with no layer, for an unknown cause. So the zero of these shifts is unsure by about that much, and those from the blank were mostly more negative than the measured ones.", "threshold_shift_of_all_cells_V": {"mean": -0.823, "standard_error": 0.08, "cells": 124, "mean_from_the_stack_with_no_layer": -0.56}, "r2SCAN": {"vacuum_step_hafnia_less_silica_eV": -0.432, "slab_gap_eV": 2.651, "highest_filled_state_shares": {"Si": 0.05, "O": 0.93, "Hf": 0.0, "Y": 0.0, "Tl": 0.02}, "lowest_empty_state_shares": {"Si": 0.51, "O": 0.47, "Hf": 0.0, "Y": 0.0, "Tl": 0.01}, "threshold_shift_V": -1.108, "largest_force_left_eV_per_angstrom": 0.091, "dopants": {"Tl": {"effective_coordination_number": 3.64, "oxygen_bond_angstrom": 2.669, "share_of_its_oxygens_on_Si": 0.76, "share_of_its_oxygens_on_Hf": 0.29}, "Y": {"effective_coordination_number": 4.93, "oxygen_bond_angstrom": 2.243, "share_of_its_oxygens_on_Si": 0.29, "share_of_its_oxygens_on_Hf": 0.81}}, "Si_O_Si_bridges": 42, "oxygens_on_one_Si": 11, "O_O_bonds": 0}, "structure_from_the_learned_potentials": {"cell_angstrom": [10.5, 10.5, 30.0], "elements": "Si O Si O O O O Si Si Si O Si Si O O O O O Si O O O Si Si O O Si O O Si Si O Si O O O O O Si O O Si O O O O O Si Si O O O O Si Si O O O O O O Si Si O O O O Si O Si O O O Hf Hf O Hf Hf O Hf Hf O O O O O O O O O Hf Hf Hf O O O O O O O Hf Hf Hf Hf O O O O Hf O O O Hf O O Hf O O O O O Hf O O O O O Hf O O O O Hf O Hf Hf Hf Hf O O O O O Hf O Y O Tl O Tl Tl O Tl O Y Y O O O Y", "tags": "1111100100001101100111010101011000010011100001010010110000011100101110112221112112112111112221111212111212121111121222121121221211121111121112211111111111111111", "positions_angstrom": [[6.362, 7.284, 9.753], [0.778, 6.235, 11.531], [4.986, 5.902, 12.064], [1.885, 5.763, 13.872], [7.844, 0.175, 13.163], [4.228, 0.771, 6.316], [3.615, 0.023, 8.671], [10.101, 6.7, 10.419], [8.544, 1.323, 6.432], [1.654, 8.799, 6.936], [7.317, 7.693, 6.413], [6.32, 3.353, 6.468], [0.116, 8.65, 14.159], [7.803, 3.691, 9.538], [10.498, 6.438, 8.857], [9.918, 8.243, 10.61], [10.065, 3.042, 10.663], [3.289, 8.769, 6.767], [4.272, 9.977, 7.286], [6.695, 8.803, 10.077], [1.974, 2.958, 11.918], [10.247, 9.584, 12.878], [1.027, 1.058, 6.147], [6.237, 3.343, 9.414], [3.034, 5.487, 8.333], [5.892, 2.46, 10.773], [7.544, 6.204, 7.056], [8.976, 5.583, 10.811], [8.376, 9.32, 8.296], [6.306, 3.119, 12.246], [8.77, 3.99, 10.816], [3.107, 3.1, 7.442], [0.102, 6.146, 7.277], [7.594, 2.522, 5.883], [7.888, 10.376, 6.016], [7.306, 7.771, 16.17], [9.104, 5.886, 6.749], [1.35, 9.315, 8.478], [0.46, 5.954, 13.127], [7.86, 3.568, 12.113], [6.25, 6.48, 11.202], [2.081, 4.222, 7.977], [1.308, 1.248, 7.753], [0.946, 4.78, 6.97], [2.177, 1.953, 5.369], [3.707, 5.818, 11.035], [8.712, 1.345, 8.076], [7.113, 1.052, 14.379], [7.343, 9.203, 7.016], [6.665, 4.953, 6.476], [7.357, 2.416, 18.229], [1.139, 9.95, 5.889], [6.171, 2.106, 13.488], [4.126, 5.754, 9.457], [8.544, 0.18, 9.2], [5.803, 9.532, 7.408], [6.145, 2.661, 7.946], [0.892, 7.412, 6.628], [7.179, 6.339, 8.635], [1.709, 8.491, 14.424], [1.571, 3.624, 9.359], [1.168, 2.671, 10.591], [2.012, 0.276, 8.864], [4.918, 3.121, 5.631], [4.83, 7.172, 9.126], [10.025, 1.533, 5.787], [1.515, 1.038, 10.206], [9.289, 0.321, 12.427], [5.391, 4.41, 12.588], [3.613, 2.255, 6.142], [5.2, 4.546, 9.382], [6.07, 0.134, 15.174], [2.029, 9.605, 22.782], [9.035, 7.934, 23.912], [0.296, 5.497, 22.304], [0.223, 6.162, 20.235], [9.07, 2.514, 21.667], [8.884, 1.774, 17.209], [9.044, 4.508, 22.809], [3.892, 5.704, 18.215], [5.646, 7.945, 20.144], [7.285, 6.689, 24.04], [7.97, 10.444, 17.535], [7.28, 1.102, 21.51], [5.533, 1.541, 23.486], [3.905, 8.986, 20.552], [9.952, 9.058, 18.549], [5.422, 1.731, 19.846], [5.405, 4.547, 18.369], [3.677, 5.87, 16.223], [3.776, 0.206, 23.319], [7.277, 0.205, 23.331], [5.532, 7.942, 23.906], [7.477, 8.989, 20.133], [3.781, 3.6, 21.273], [9.634, 3.957, 17.778], [0.323, 1.116, 17.668], [3.787, 9.128, 24.622], [5.493, 9.928, 18.789], [9.035, 1.538, 23.502], [0.354, 0.208, 19.626], [1.926, 2.438, 17.597], [3.805, 0.447, 19.489], [3.795, 5.5, 22.302], [3.73, 6.285, 20.346], [2.034, 1.542, 23.484], [7.228, 6.289, 20.409], [2.024, 7.035, 22.105], [9.001, 8.206, 16.97], [3.703, 1.076, 21.518], [8.203, 1.839, 15.31], [0.362, 8.874, 20.755], [2.038, 2.606, 21.692], [5.546, 4.514, 22.799], [9.116, 1.336, 19.742], [0.274, 0.204, 23.329], [5.526, 7.034, 22.1], [3.785, 6.687, 24.043], [3.493, 1.243, 17.605], [0.281, 9.124, 24.631], [2.113, 9.707, 18.93], [7.11, 0.643, 19.382], [7.274, 9.126, 24.631], [2.059, 7.099, 18.416], [2.044, 4.512, 22.801], [0.286, 6.683, 24.049], [7.352, 3.627, 21.04], [7.3, 5.498, 22.302], [0.265, 3.578, 21.242], [3.671, 8.619, 16.015], [0.16, 6.938, 16.676], [5.534, 9.606, 22.77], [3.245, 6.993, 14.73], [2.058, 4.405, 18.197], [0.314, 5.593, 18.202], [9.139, 7.772, 20.159], [5.515, 2.608, 21.69], [2.031, 7.937, 23.911], [1.711, 2.584, 15.676], [8.848, 6.638, 18.437], [0.304, 1.067, 21.544], [9.038, 7.03, 22.104], [9.029, 9.601, 22.785], [2.192, 7.94, 20.252], [4.652, 6.852, 13.32], [0.894, 2.997, 13.744], [10.066, 9.266, 15.559], [7.948, 5.295, 14.695], [10.081, 1.592, 12.871], [1.724, 8.672, 11.255], [3.62, 0.781, 14.765], [8.868, 0.378, 10.718], [5.361, 9.805, 11.698], [5.206, 7.334, 18.334], [1.633, 8.754, 16.955], [5.722, 9.073, 16.742], [10.072, 4.653, 13.423], [10.046, 7.178, 13.754], [1.956, 1.723, 19.723], [7.429, 4.595, 18.847]]}, "structure_after_r2SCAN": {"cell_angstrom": [10.5, 10.5, 30.0], "elements": "Si O Si O O O O Si Si Si O Si Si O O O O O Si O O O Si Si O O Si O O Si Si O Si O O O O O Si O O Si O O O O O Si Si O O O O Si Si O O O O O O Si Si O O O O Si O Si O O O Hf Hf O Hf Hf O Hf Hf O O O O O O O O O Hf Hf Hf O O O O O O O Hf Hf Hf Hf O O O O Hf O O O Hf O O Hf O O O O O Hf O O O O O Hf O O O O Hf O Hf Hf Hf Hf O O O O O Hf O Y O Tl O Tl Tl O Tl O Y Y O O O Y", "tags": "1111100100001101100111010101011000010011100001010010110000011100101110112221112112112111112221111212111212121111121222121121221211121111121112211111111111111111", "positions_angstrom": [[6.362, 7.269, 9.762], [0.727, 6.24, 11.503], [4.946, 5.855, 12.042], [1.7, 5.622, 13.851], [7.752, 0.101, 13.099], [4.228, 0.771, 6.316], [3.615, 0.023, 8.671], [10.052, 6.707, 10.398], [8.544, 1.323, 6.432], [1.654, 8.799, 6.936], [7.317, 7.693, 6.413], [6.32, 3.353, 6.468], [-0.011, 8.573, 14.068], [7.79, 3.687, 9.53], [10.498, 6.438, 8.857], [9.868, 8.252, 10.566], [10.039, 3.047, 10.647], [3.289, 8.769, 6.767], [4.272, 9.977, 7.286], [6.708, 8.778, 10.097], [1.928, 2.933, 11.919], [10.176, 9.571, 12.831], [1.027, 1.058, 6.147], [6.228, 3.337, 9.409], [3.034, 5.487, 8.333], [5.848, 2.425, 10.731], [7.544, 6.204, 7.056], [8.927, 5.588, 10.786], [8.376, 9.32, 8.296], [6.242, 3.067, 12.208], [8.74, 3.988, 10.824], [3.107, 3.1, 7.442], [0.102, 6.146, 7.277], [7.594, 2.522, 5.883], [7.888, 10.376, 6.016], [7.144, 7.588, 15.983], [9.104, 5.886, 6.749], [1.35, 9.315, 8.478], [0.312, 5.904, 13.062], [7.786, 3.542, 12.082], [6.217, 6.45, 11.206], [2.081, 4.222, 7.977], [1.308, 1.248, 7.753], [0.946, 4.78, 6.97], [2.177, 1.953, 5.369], [3.675, 5.797, 11.007], [8.712, 1.345, 8.076], [6.982, 0.944, 14.312], [7.343, 9.203, 7.016], [6.665, 4.953, 6.476], [7.182, 2.17, 18.112], [1.139, 9.95, 5.889], [6.084, 2.037, 13.43], [4.132, 5.751, 9.444], [8.544, 0.18, 9.2], [5.803, 9.532, 7.408], [6.145, 2.661, 7.946], [0.892, 7.412, 6.628], [7.179, 6.339, 8.635], [1.577, 8.36, 14.305], [1.564, 3.617, 9.353], [1.139, 2.665, 10.58], [2.012, 0.276, 8.864], [4.918, 3.121, 5.631], [4.833, 7.17, 9.125], [10.025, 1.533, 5.787], [1.486, 1.035, 10.195], [9.212, 0.312, 12.412], [5.325, 4.357, 12.554], [3.613, 2.255, 6.142], [5.201, 4.548, 9.363], [5.929, -0.011, 15.044], [1.834, 9.315, 22.62], [8.84, 7.643, 23.75], [0.101, 5.207, 22.142], [0.024, 5.884, 20.061], [8.876, 2.247, 21.523], [8.76, 1.578, 17.134], [8.849, 4.217, 22.647], [3.708, 5.462, 18.076], [5.487, 7.682, 19.996], [7.091, 6.398, 23.878], [7.793, 10.187, 17.394], [7.098, 0.827, 21.346], [5.338, 1.251, 23.324], [3.733, 8.712, 20.412], [9.793, 8.808, 18.42], [5.229, 1.473, 19.689], [5.192, 4.278, 18.242], [3.533, 5.664, 16.08], [3.581, -0.084, 23.157], [7.082, -0.085, 23.168], [5.337, 7.652, 23.743], [7.311, 8.721, 19.986], [3.588, 3.321, 21.123], [9.49, 3.686, 17.602], [0.183, 0.845, 17.539], [3.592, 8.838, 24.46], [5.319, 9.666, 18.66], [8.841, 1.247, 23.34], [0.172, -0.057, 19.498], [1.756, 2.195, 17.504], [3.633, 0.175, 19.352], [3.601, 5.21, 22.14], [3.521, 6.013, 20.18], [1.84, 1.251, 23.322], [7.036, 6.019, 20.248], [1.829, 6.744, 21.943], [8.824, 8.021, 16.828], [3.512, 0.799, 21.365], [8.067, 1.698, 15.252], [0.17, 8.605, 20.636], [1.846, 2.329, 21.554], [5.351, 4.224, 22.637], [8.945, 1.089, 19.559], [0.08, -0.087, 23.167], [5.331, 6.744, 21.938], [3.59, 6.396, 23.881], [3.288, 0.948, 17.45], [0.086, 8.833, 24.468], [1.931, 9.453, 18.839], [6.925, 0.398, 19.228], [7.08, 8.836, 24.469], [1.861, 6.867, 18.261], [1.85, 4.221, 22.639], [0.091, 6.392, 23.887], [7.155, 3.358, 20.885], [7.106, 5.208, 22.14], [0.072, 3.301, 21.091], [3.504, 8.434, 15.94], [-0.018, 6.741, 16.506], [5.339, 9.316, 22.608], [3.108, 6.847, 14.651], [1.881, 4.187, 18.042], [0.142, 5.373, 18.025], [8.966, 7.502, 20.008], [5.321, 2.329, 21.544], [1.836, 7.647, 23.749], [1.567, 2.401, 15.59], [8.664, 6.405, 18.253], [0.105, 0.801, 21.392], [8.843, 6.74, 21.942], [8.834, 9.311, 22.623], [2.013, 7.672, 20.116], [4.572, 6.786, 13.3], [0.805, 3.014, 13.716], [9.934, 9.132, 15.48], [7.791, 5.223, 14.608], [9.973, 1.59, 12.878], [1.698, 8.667, 11.245], [3.437, 0.626, 14.705], [8.835, 0.402, 10.714], [5.349, 9.645, 11.791], [5.046, 7.081, 18.187], [1.447, 8.576, 16.858], [5.576, 8.89, 16.599], [9.909, 4.604, 13.28], [9.877, 7.128, 13.643], [1.782, 1.475, 19.588], [7.215, 4.348, 18.692]]}, "run_times": ["melt and quench of 2 cells with the learned potential PET-MAD, 64 runs (160 atoms): 2,143 to 5,660 s each on 4 vCPUs (AMD EPYC, Intel Xeon).", "r²SCAN relaxation, 124 runs (160 atoms): 97 to 1,588 s each on 16 vCPUs (AMD EPYC, Intel Xeon).", "HSE06 single point, 4 runs (160 atoms): 531 to 1,010 s each on 16 vCPUs (AMD EPYC, Intel Xeon)."]}